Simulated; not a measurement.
{"formula": "C15H14N2O2", "space_group": "P-1", "property": "orbital make-up of the electronic states", "method": {"name": "r²SCAN+rVV10, with Löwdin's projections of the states", "program": "our DFT code", "known_error": "In our tests on 61 crystals, our DFT code and VASP agreed within 0.05 eV on a centre and 1 point on a share nine times in ten, but another choice of orbitals often changes a share by 10 to 60% of itself, and typically moves a centre by 0.1 eV, or by 0.3 for an early metal's d and 0.7 for a metal's p."}, "notes": ["Our DFT code projects the states on free atoms' orbitals, made orthogonal by Löwdin's method, and our own script averages over energy, so counts and shares are approximate.", "A shell's centre is the mean energy of the middle 80% of its filled states, over all its element's atoms, and its marks are the means around their 10% and 90% points. Its count includes its share of the bonds, so a formally empty shell has one too.", "Energies are from the valence-band top, and states are counted down to −12 eV. A shell may have gaps between its marks, so its centre is a mean and needn't be a level. Weight in a distant band can pull a mark far out, and the centre too.", "The shares of the highest filled and the lowest empty state are means over any states that are degenerate with them. Those within 0.3 eV can differ, since a flatter band nearby can outweigh that state.", "The rest of the states lies in shells that aren't named, such as most elements' outer s, or in no orbital, as between the atoms.", "The remaining notes are on the crystal's structure and ground state.", "In a crystal of molecules, the gap in r²SCAN+rVV10 was typically 35 to 45% narrower than by G₀W₀ in our tests."], "caution": "Some of these results are doubtful; see the notes after them.", "values": {"filled_shells": {"C 2p": {"electrons_per_atom": 2.7, "centre_eV": -4.76, "lower_mark_eV": -9.2, "upper_mark_eV": -1.0}, "H 1s": {"electrons_per_atom": 0.6, "centre_eV": -5.68, "lower_mark_eV": -9.6, "upper_mark_eV": -3.3}, "O 2p": {"electrons_per_atom": 4.6, "centre_eV": -3.88, "lower_mark_eV": -7.7, "upper_mark_eV": -1.1}, "N 2p": {"electrons_per_atom": 3.4, "centre_eV": -5.48, "lower_mark_eV": -10.0, "upper_mark_eV": -0.5}}, "shares_within_0.3_eV_of_the_valence_band_top_percent": {"C 2p": 55, "N 2p": 27, "O 2p": 14, "H 1s": 1, "the rest": 3}, "shares_within_0.3_eV_of_the_conduction_band_bottom_percent": {"C 2p": 72, "O 2p": 11, "N 2p": 6, "H 1s": 2, "the rest": 9}, "shares_of_the_highest_filled_state_percent": {"C 2p": 56, "N 2p": 28, "O 2p": 13, "the rest": 3}, "shares_of_the_lowest_empty_state_percent": {"C 2p": 69, "O 2p": 13, "N 2p": 5, "H 1s": 2, "the rest": 11}}, "structure": {"cell": {"a": 7.698, "b": 8.376, "c": 10.456, "alpha": 70.55, "beta": 83.23, "gamma": 73.96}, "sites": [["C", "2i", 0.0258, 0.2154, 0.3583], ["C", "2i", 0.0422, 0.2951, 0.0726], ["C", "2i", 0.0453, 0.2008, 0.7492], ["C", "2i", 0.11, 0.3445, 0.6733], ["C", "2i", 0.1188, 0.6624, 0.8575], ["C", "2i", 0.1284, 0.6994, 0.7169], ["C", "2i", 0.1537, 0.0616, 0.8445], ["C", "2i", 0.1898, 0.172, 0.2895], ["C", "2i", 0.197, 0.212, 0.1491], ["C", "2i", 0.2856, 0.3478, 0.6911], ["C", "2i", 0.3225, 0.6367, 0.675], ["C", "2i", 0.3286, 0.0653, 0.8619], ["C", "2i", 0.3962, 0.207, 0.7846], ["C", "2i", 0.402, 0.7844, 0.5829], ["C", "2i", 0.4181, 0.5599, 0.8124], ["H", "2i", 0.0197, 0.1846, 0.4678], ["H", "2i", 0.0475, 0.3242, 0.9635], ["H", "2i", 0.0242, 0.4532, 0.6009], ["H", "2i", 0.0913, 0.8007, 0.2656], ["H", "2i", 0.1015, 0.9516, 0.9053], ["H", "2i", 0.313, 0.1079, 0.3453], ["H", "2i", 0.3254, 0.1787, 0.0972], ["H", "2i", 0.3236, 0.5507, 1.0106], ["H", "2i", 0.3337, 0.8392, 0.4865], ["H", "2i", 0.3904, 0.5595, 0.4227], ["H", "2i", 0.4125, 0.9564, 0.9364], ["H", "2i", 0.3798, 0.8873, 0.6298], ["H", "2i", 0.4533, 0.2647, 0.4343], ["H", "2i", 0.4664, 0.7905, 0.2041], ["O", "2i", 0.2803, 0.5661, 0.4819], ["O", "2i", 0.4192, 0.5068, 0.1729], ["N", "2i", 0.2916, 0.5827, 0.9107], ["N", "2i", 0.3597, 0.493, 0.6131]], "relaxed_in": "r²SCAN+rVV10", "starting_structure": "a measured one from the Crystallography Open Database"}, "ground_state": {"method": "r²SCAN+rVV10", "program": "our DFT code", "energy_above_hull_meV_per_atom": 228, "magnetic_order": "none"}, "notes_on_the_results": {"notes": ["What a shell has below the lowest energy that is counted, as in the 2s bands of N, O and F, is left out, so its count can be short. That limit may run through a band here, so the marks and centres of N 2p may depend on it.", "The remaining notes are on the crystal's structure and ground state.", "Its volume ends 8% smaller than in the measured structure from which it began. The calculation leaves out thermal and zero-point expansion."]}, "run_times": {"this_property": ["Our DFT code, r²SCAN+rVV10 single point with density of states (66 atoms, 48 k-points, 384-point k-mesh for the density of states): 2.8 min on 16 vCPUs (AMD EPYC)."]}}